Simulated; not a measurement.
{"formula": "C8H19N2O2PS2", "space_group": "P-1", "property": "electric field gradients and quadrupole couplings", "method": {"name": "r²SCAN+rVV10", "program": "dft", "known_error": "In our tests on 74 crystals, 83 quadrupole couplings of various elements lay typically 10% from the measured ones, and within 25% four times in five, though small ones can be far off."}, "notes": ["The gradients are for atoms at rest. Vzz is the tensor's principal value of largest size. A coupling is the size of eQVzz/h, for the isotope's tabulated quadrupole moment Q (Stone, IAEA, INDC(NDS)-0833, 2021). A site's number counts its element's sites in the structure's order.", "Our tests had no ²H, and no ¹⁴N in a molecule. Where water or a CH₃, NH₃ or NH₄ group turns, a measured coupling is an average, and can be far smaller.", "The remaining notes are on the crystal's structure and ground state.", "In a crystal of molecules, the gap in r²SCAN+rVV10 was typically 35 to 45% narrower than by G₀W₀ in our tests."], "values": {"sites": {"C1": {"Vzz_1e21_V_per_m2": 0.71, "asymmetry": 0.19}, "C2": {"Vzz_1e21_V_per_m2": 0.71, "asymmetry": 0.32}, "C3": {"Vzz_1e21_V_per_m2": 5.4, "asymmetry": 0.06}, "C4": {"Vzz_1e21_V_per_m2": 5.67, "asymmetry": 0.07}, "C5": {"Vzz_1e21_V_per_m2": 0.74, "asymmetry": 0.16}, "C6": {"Vzz_1e21_V_per_m2": 0.72, "asymmetry": 0.37}, "C7": {"Vzz_1e21_V_per_m2": 3.33, "asymmetry": 0.1}, "C8": {"Vzz_1e21_V_per_m2": 2.47, "asymmetry": 0.73}, "H1": {"Vzz_1e21_V_per_m2": 2.81, "asymmetry": 0.03, "isotope": "2H", "quadrupole_coupling_size_MHz": 0.194, "highest_NQR_line_MHz": 0.147}, "H2": {"Vzz_1e21_V_per_m2": 2.61, "asymmetry": 0.09, "isotope": "2H", "quadrupole_coupling_size_MHz": 0.18, "highest_NQR_line_MHz": 0.139}, "H3": {"Vzz_1e21_V_per_m2": 2.76, "asymmetry": 0.04, "isotope": "2H", "quadrupole_coupling_size_MHz": 0.191, "highest_NQR_line_MHz": 0.145}, "H4": {"Vzz_1e21_V_per_m2": 2.79, "asymmetry": 0.02, "isotope": "2H", "quadrupole_coupling_size_MHz": 0.193, "highest_NQR_line_MHz": 0.146}, "H5": {"Vzz_1e21_V_per_m2": 2.77, "asymmetry": 0.04, "isotope": "2H", "quadrupole_coupling_size_MHz": 0.191, "highest_NQR_line_MHz": 0.145}, "H6": {"Vzz_1e21_V_per_m2": 2.74, "asymmetry": 0.04, "isotope": "2H", "quadrupole_coupling_size_MHz": 0.19, "highest_NQR_line_MHz": 0.144}, "H7": {"Vzz_1e21_V_per_m2": 2.77, "asymmetry": 0.02, "isotope": "2H", "quadrupole_coupling_size_MHz": 0.192, "highest_NQR_line_MHz": 0.145}, "H8": {"Vzz_1e21_V_per_m2": 2.76, "asymmetry": 0.04, "isotope": "2H", "quadrupole_coupling_size_MHz": 0.19, "highest_NQR_line_MHz": 0.145}, "H9": {"Vzz_1e21_V_per_m2": 2.81, "asymmetry": 0.03, "isotope": "2H", "quadrupole_coupling_size_MHz": 0.194, "highest_NQR_line_MHz": 0.147}, "H10": {"Vzz_1e21_V_per_m2": 2.64, "asymmetry": 0.08, "isotope": "2H", "quadrupole_coupling_size_MHz": 0.182, "highest_NQR_line_MHz": 0.14}, "H11": {"Vzz_1e21_V_per_m2": 3.3, "asymmetry": 0.23, "isotope": "2H", "quadrupole_coupling_size_MHz": 0.228, "highest_NQR_line_MHz": 0.184}, "H12": {"Vzz_1e21_V_per_m2": 2.78, "asymmetry": 0.08, "isotope": "2H", "quadrupole_coupling_size_MHz": 0.192, "highest_NQR_line_MHz": 0.148}, "H13": {"Vzz_1e21_V_per_m2": 2.79, "asymmetry": 0.03, "isotope": "2H", "quadrupole_coupling_size_MHz": 0.193, "highest_NQR_line_MHz": 0.146}, "H14": {"Vzz_1e21_V_per_m2": 2.8, "asymmetry": 0.03, "isotope": "2H", "quadrupole_coupling_size_MHz": 0.194, "highest_NQR_line_MHz": 0.147}, "H15": {"Vzz_1e21_V_per_m2": 2.86, "asymmetry": 0.21, "isotope": "2H", "quadrupole_coupling_size_MHz": 0.197, "highest_NQR_line_MHz": 0.158}, "H16": {"Vzz_1e21_V_per_m2": 2.78, "asymmetry": 0.08, "isotope": "2H", "quadrupole_coupling_size_MHz": 0.192, "highest_NQR_line_MHz": 0.148}, "H17": {"Vzz_1e21_V_per_m2": 2.74, "asymmetry": 0.03, "isotope": "2H", "quadrupole_coupling_size_MHz": 0.189, "highest_NQR_line_MHz": 0.143}, "H18": {"Vzz_1e21_V_per_m2": 2.7, "asymmetry": 0.03, "isotope": "2H", "quadrupole_coupling_size_MHz": 0.187, "highest_NQR_line_MHz": 0.142}, "H19": {"Vzz_1e21_V_per_m2": 2.72, "asymmetry": 0.07, "isotope": "2H", "quadrupole_coupling_size_MHz": 0.188, "highest_NQR_line_MHz": 0.145}, "P": {"Vzz_1e21_V_per_m2": -4.77, "asymmetry": 0.14}, "O1": {"Vzz_1e21_V_per_m2": 14.8, "asymmetry": 0.62, "isotope": "17O", "quadrupole_coupling_size_MHz": 9.16, "highest_NQR_line_MHz": 2.58}, "O2": {"Vzz_1e21_V_per_m2": 15.1, "asymmetry": 0.66, "isotope": "17O", "quadrupole_coupling_size_MHz": 9.33, "highest_NQR_line_MHz": 2.61}, "N1": {"Vzz_1e21_V_per_m2": -7.83, "asymmetry": 0.38, "Vzz_axis": "at 89° to the line to its nearest atom, an H", "isotope": "14N", "quadrupole_coupling_size_MHz": 3.87, "highest_NQR_line_MHz": 3.27}, "N2": {"Vzz_1e21_V_per_m2": -7.8, "asymmetry": 0.27, "Vzz_axis": "at 87° to the line to its nearest atom, an H", "isotope": "14N", "quadrupole_coupling_size_MHz": 3.86, "highest_NQR_line_MHz": 3.15}, "S1": {"Vzz_1e21_V_per_m2": 17.6, "asymmetry": 0.16, "isotope": "33S", "quadrupole_coupling_size_MHz": 29.5, "highest_NQR_line_MHz": 14.8}, "S2": {"Vzz_1e21_V_per_m2": 20.7, "asymmetry": 0.63, "isotope": "33S", "quadrupole_coupling_size_MHz": 34.7, "highest_NQR_line_MHz": 18.5}}}, "structure": {"cell": {"a": 7.188, "b": 9.75, "c": 9.916, "alpha": 80.1, "beta": 77.78, "gamma": 70.95}, "sites": [["C", "2i", 0.0487, 0.4774, 0.1944], ["C", "2i", 0.142, -0.0031, 0.3304], ["C", "2i", 0.1363, 0.8469, 0.3158], ["C", "2i", 0.1539, 0.45, 0.7265], ["C", "2i", 0.2066, 0.5384, 0.5918], ["C", "2i", 0.3406, 0.7366, 0.2953], ["C", "2i", 0.3875, 0.6891, 0.9118], ["C", "2i", 0.3874, 0.8955, 0.7311], ["H", "2i", -0.0064, 0.0766, 0.3373], ["H", "2i", 0.0394, 0.8092, 0.405], ["H", "2i", 0.0514, 0.3715, 0.1703], ["H", "2i", 0.0816, 0.5425, 0.0964], ["H", "2i", 0.0874, 0.5681, 0.5299], ["H", "2i", 0.1646, 0.4579, 0.2571], ["H", "2i", 0.2011, -0.0082, 0.4247], ["H", "2i", 0.2263, 0.6384, 0.6137], ["H", "2i", 0.2403, 0.0339, 0.2425], ["H", "2i", 0.2687, 0.4244, 0.7916], ["H", "2i", 0.2532, 0.9136, 0.9317], ["H", "2i", 0.2993, 0.6769, 1.0142], ["H", "2i", 0.3317, 0.6286, 0.2874], ["H", "2i", 0.345, 0.4777, 0.5312], ["H", "2i", 0.3809, 0.0812, 0.599], ["H", "2i", 0.36, 0.6247, 0.8427], ["H", "2i", 0.414, 0.7293, 0.3832], ["H", "2i", 0.4306, 0.7721, 0.2007], ["H", "2i", 0.4538, 0.35, 0.0804], ["P", "2i", 0.1589, 0.17, 0.7961], ["O", "2i", 0.0509, 0.8552, 0.1899], ["O", "2i", 0.159, 0.3091, 0.688], ["N", "2i", 0.3217, 0.0439, 0.6971], ["N", "2i", 0.3274, 0.8425, 0.8602], ["S", "2i", 0.2187, 0.1658, 0.9771], ["S", "2i", 0.4631, 0.2128, 0.3894]], "relaxed_in": "r²SCAN+rVV10", "starting_structure": "a measured one from the Crystallography Open Database"}, "ground_state": {"method": "r²SCAN+rVV10", "program": "dft", "energy_above_hull_meV_per_atom": 116, "magnetic_order": "none"}, "notes_on_the_results": {"notes": ["By Löwdin's projections, N1's p orbital along the axis of Vzz holds 1.67 electrons, and the two across it 1.30 each on average; N2's p orbital along the axis of Vzz holds 1.59 electrons, and the two across it 1.23 each on average. These counts move charge from anions to cations, so they compare only between sites with like neighbours, and to about 0.03 electron. In our tests such counts followed large changes of a gradient, but not always those of about 10%.", "The remaining notes are on the crystal's structure and ground state.", "Its volume ends 6% smaller than in the measured structure from which it began. The calculation leaves out thermal and zero-point expansion."]}, "run_times": {"this_property": ["r²SCAN+rVV10 single point with electric field gradients (68 atoms, 72 k-points): 33 s on 16 vCPUs (Intel Xeon).", "r²SCAN+rVV10 single point (68 atoms, 72 k-points): 76 s on 16 vCPUs (Intel Xeon).", "Together these used 29 vCPU-minutes."]}}